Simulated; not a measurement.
{"formula": "ZnF2·2H2O", "space_group": "C2/m", "property": "electric field gradients and quadrupole couplings", "method": {"name": "r²SCAN+rVV10", "program": "dft", "known_error": "In our tests on 74 crystals, 83 quadrupole couplings of various elements lay typically 10% from the measured ones, and within 25% four times in five, though small ones can be far off."}, "notes": ["The gradients are for atoms at rest. Vzz is the tensor's principal value of largest size. A coupling is the size of eQVzz/h, for the isotope's tabulated quadrupole moment Q (Stone, IAEA, INDC(NDS)-0833, 2021).", "Our tests had no ²H. Where water or a CH₃, NH₃ or NH₄ group turns, a measured coupling is an average, and can be far smaller.", "The remaining notes are on the crystal's structure and ground state.", "The gap in r²SCAN+rVV10 is typically 20 to 30% too narrow, by our tests."], "structure": {"cell": {"a": 6.279, "b": 7.591, "c": 3.101, "beta": 101.32}, "sites": [["Zn", "2a", 0, 0, 0], ["O", "4g", 0, 0.264, 0], ["H", "8j", 0.1049, 0.3394, 0.1903], ["F", "4i", 0.2235, 0, 0.5758]], "relaxed_in": "r²SCAN+rVV10", "starting_structure": "a calculated one, made by putting other elements into a structure from the Materials Project or the Crystallography Open Database and relaxing it with the learned potential PET-OMat"}, "values": {"sites": {"Zn": {"Vzz_1e21_V_per_m2": -4.58, "asymmetry": 0.73, "Vzz_axis": "along b (towards a neighbouring O)", "isotope": "67Zn", "quadrupole_coupling_size_MHz": 13.5, "highest_NQR_line_MHz": 3.73}, "O": {"Vzz_1e21_V_per_m2": -15.5, "asymmetry": 0.53, "isotope": "17O", "quadrupole_coupling_size_MHz": 9.59, "highest_NQR_line_MHz": 2.74}, "H": {"Vzz_1e21_V_per_m2": 3.44, "asymmetry": 0.15, "isotope": "2H", "quadrupole_coupling_size_MHz": 0.238, "highest_NQR_line_MHz": 0.187}, "F": {"Vzz_1e21_V_per_m2": -3.8, "asymmetry": 0.8}}}, "ground_state": {"method": "r²SCAN+rVV10", "program": "dft", "energy_above_hull_meV_per_atom": 2, "magnetic_order": "none"}, "run_times": {"this_property": ["r²SCAN+rVV10 single point with electric field gradients (9 atoms, 540 k-points): 15 s on 4 vCPUs (Intel Xeon)."]}}